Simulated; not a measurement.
{"material": "amorphous As₃₅Te₆₅", "family": "selector and phase-change alloys", "design": {"base": "Te", "second": "As", "second_percent": 35, "third": null, "third_percent": 0, "fourth": null, "fourth_percent": 0}, "nominal_atomic_percent": {"As": 35.0, "Te": 65.0}, "method": "One cell of this glass. A learned potential (a NEP) made a melt of about 99 atoms at 1400 K. The DFT code then cooled it on r²SCAN+rVV10's own forces, from 1200 to 300 K at 14 K/ps under 0.3 GPa, at Γ, with large-core PAW datasets, a cutoff of 300 eV, a smearing of 0.15 eV, steps of 12 fs and a loose convergence of the electrons. It then relaxed the atoms and the volume at 0 K, with its usual datasets. One cell's values scatter about the glass's. The load was chosen to bring six trial glasses near their measured densities when a learned potential cooled them. So fast a quench leaves more disorder than a real glass has, and the composition may really crystallise or unmix. The DFT code calculated the cells in r²SCAN+rVV10 at Γ, without spin. A cell counts as relaxed if no force is over 0.15 eV/Å. A learned potential proposes how the ions follow a strain or a field, and directions in which it slides are pinned. That can leave one cell's modulus a fifth too high. The moduli are Voigt's averages, an upper bound. Neighbours are counted within 0.4 Å of the sum of their covalent radii but not across four-membered rings, and their means are over the atoms. The mean bond length averages each kind of bond's median. The formation energy is from the elements' crystals, in the same build and at the same cutoff but on their own k-meshes, with no correction. The electrons' responses are plain r²SCAN's. ε∞ and the Born charges are by perturbation theory, on a shifted 2×2×2 mesh. The spectrum is the DFT code's, of independent electrons on a 2×2×2 mesh, with the empty bands raised by HSE06's shift. Tauc's line is fitted where α is 100,000 to 400,000 per cm. The index is at 1550 nm, from that spectrum alone. The index leaves out the defects' absorption, below the Tauc gap or under 0.25 eV in r²SCAN. From that cut up to the foot of the range of Tauc's fit, or to 0.2 eV above the cut if that is higher, ε₂ is capped by a curve of Tauc's form, (1 − cut/E)², which is scaled to meet the spectrum there, so that ε₂ falls to zero with no step. That shape is a choice. The cut, and the share of ε₂ that the cap keeps, are the whole glass's. A nearly gapless cell's index can be a fifth from the others'. In plain r²SCAN this cell's gap is 0.81 eV at Γ, but 0.59 eV on the spectrum's mesh, so a gap at Γ overstates its band gap.", "check_against_measurements": "None of these values has been checked against measurements.", "atoms_in_the_cell": {"As": 36, "Te": 66}, "density_g_per_cm3": 5.369, "youngs_modulus_gpa": null, "mean_coordination": 2.392, "mean_bond_length_angstrom": 2.665, "formation_energy_ev_per_atom": 0.11, "static_dielectric_constant": 21.145, "refractive_index": 4.038, "tauc_gap_ev": 0.859, "bulk_modulus_gpa": null, "shear_modulus_gpa": null, "electronic_dielectric_constant": 14.805, "hse06_gap_between_levels_at_gamma_ev": 1.083, "failures": [], "structure_relaxed_by_dft": {"cubic_cell_side_angstrom": 15.094, "positions_angstrom": {"As": [[4.379, 3.212, 10.048], [7.2, 9.19, 1.489], [6.607, 11.035, 12.043], [7.236, 13.583, 7.652], [9.802, 11.321, 14.745], [9.545, 7.829, 9.275], [13.296, 2.129, 0.758], [3.102, 2.057, 5.094], [13.699, 14.129, 2.393], [11.644, 13.71, 1.068], [12.454, 11.505, 5.452], [13.696, 8.847, 7.961], [2.137, 2.657, 12.843], [3.293, 14.083, 13.609], [10.628, 10.736, 1.919], [5.616, 2.963, 7.09], [2.121, 1.673, 7.36], [11.841, 10.415, 10.746], [14.885, 8.832, 14.921], [14.319, 10.384, 4.299], [2.906, 1.279, 1.629], [8.08, 7.096, 3.986], [5.241, 10.02, 0.164], [14.156, 9.462, 10.352], [14.826, 5.181, 0.043], [7.238, 0.441, 0.525], [5.247, 7.952, 9.667], [4.279, 3.861, 12.392], [13.199, 4.216, 8.406], [6.097, 14.782, 5.75], [5.345, 12.651, 4.76], [13.022, 2.296, 5.186], [8.998, 1.918, 5.879], [2.546, 4.481, 8.884], [7.168, 3.55, 5.25], [3.424, 6.15, 12.643]], "Te": [[7.917, 0.788, 8.725], [4.498, 5.187, 2.478], [5.614, 7.573, 12.256], [14.051, 4.623, 5.989], [7.428, 9.429, 9.127], [8.825, 12.186, 11.204], [12.856, 1.271, 7.645], [1.765, 9.531, 13.287], [10.602, 8.205, 11.638], [5.091, 0.916, 14.144], [0.434, 3.772, 11.143], [10.762, 10.01, 8.309], [6.29, 5.965, 0.419], [12.4, 13.751, 13.613], [0.734, 12.011, 12.906], [0.111, 12.003, 2.456], [8.173, 11.275, 2.771], [12.771, 13.448, 9.973], [13.285, 6.679, 9.448], [6.582, 4.479, 9.239], [0.915, 7.562, 7.191], [4.886, 12.311, 10.426], [10.704, 3.437, 4.631], [1.335, 14.945, 0.094], [3.131, 12.73, 6.226], [4.341, 5.277, 6.827], [8.847, 14.641, 12.48], [4.966, 9.149, 6.565], [1.22, 7.059, 1.158], [13.643, 1.761, 11.738], [10.278, 3.702, 10.944], [5.662, 8.157, 3.987], [3.733, 14.761, 7.993], [9.368, 13.056, 6.269], [13.601, 6.947, 13.605], [2.596, 0.429, 11.475], [8.605, 9.025, 14.275], [11.073, 1.081, 1.686], [14.791, 11.611, 6.642], [10.541, 3.919, 8.19], [12.291, 10.976, 13.85], [3.506, 11.041, 1.845], [8.281, 5.555, 11.57], [6.263, 12.243, 14.358], [8.046, 5.818, 6.268], [10.857, 8.135, 1.396], [8.567, 4.527, 0.989], [12.978, 7.682, 3.136], [6.578, 0.521, 11.188], [0.138, 15.066, 6.958], [12.372, 3.274, 13.659], [9.554, 8.99, 5.117], [2.445, 8.979, 5.349], [12.196, 13.948, 4.535], [6.292, 1.508, 2.704], [13.085, 4.493, 1.995], [2.213, 6.642, 10.367], [8.305, 14.935, 4.204], [8.169, 2.557, 14.242], [15.064, 12.038, 10.072], [4.611, 13.538, 2.395], [1.176, 1.089, 3.627], [11.62, 7.169, 5.523], [3.546, 9.985, 9.603], [2.62, 3.844, 0.855], [2.428, 4.599, 4.859]]}}, "notes_on_the_results": {"why_null": "Values of youngs_modulus_gpa, bulk_modulus_gpa and shear_modulus_gpa that aren't known to be sound are left out."}, "run_times": ["melt and quench on a learned NEP in LAMMPS, and an anneal on PET-MAD-S 1.6, of which only 4 hot melts are used here, 6 runs (97 to 102 atoms): 1,235 to 1,303 s each on 4 vCPUs (AMD EPYC).", "r²SCAN+rVV10 dynamics in the DFT code, for one of a quench's four stages, 16 runs (97 to 102 atoms): 158 to 215 s each on one H100.", "r²SCAN+rVV10 relaxation, 4 runs (97 to 102 atoms): 115 to 638 s each on 8 vCPUs (AMD EPYC, Intel Xeon).", "r²SCAN optical spectrum and HSE06 levels in the DFT code, 4 runs (97 to 102 atoms): 138 to 212 s each on 16 vCPUs (AMD EPYC, Intel Xeon).", "r²SCAN+rVV10 elastic constants in the DFT code, with the ions' moves proposed by the learned potential PET-MAD-S 1.6, 4 runs (97 to 102 atoms): 270 to 950 s each on 16 vCPUs (AMD EPYC, Intel Xeon).", "r²SCAN response to a field in the DFT code, 4 runs (97 to 102 atoms): 24 to 45 s each on one H100.", "r²SCAN+rVV10 force constants in the DFT code, along moves proposed by the learned potential PET-MAD-S 1.6, 4 runs (97 to 102 atoms): 157 to 196 s each on 16 vCPUs (AMD EPYC)."]}